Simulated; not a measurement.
{"formula": "NpAs", "space_group": "Fm-3m", "property": "magnetic ground state among collinear orders", "method": {"name": "r²SCAN", "program": "dft", "known_error": "On compounds of Ce, Yb and the actinides in our tests, it told rightly whether a magnet has a net moment or is an antiferromagnet in 29 of 41, and gave moments to 30 of 43 that have no magnetic order."}, "notes": ["The moments are spins alone, and a site's is that within a sphere whose radius is about 0.4 of its atom's shortest bond.", "The values with spin–orbit coupling rest on a further run, with no atom moved and the spins started along c. All the others leave it out. A small change in an actinide's spin doesn't show that the coupling matters little.", "The polarisation is averaged over about 0.1 eV.", "A partly filled 5f shell has several states in r²SCAN, and a calculation can end in one that is up to 0.1 eV per atom above the lowest, with another gap and another ranking of the magnetic orders. In our tests, r²SCAN's volumes for metals with moments on uranium, plutonium or americium ran from 6% too small to 15% too large.", "The moments on neptunium are the spins alone, without the orbital moment, which opposes the spin and is usually as large or larger. The real moments on neptunium, and their order, may be quite different, and in many such metals they vanish.", "DFT can miss strong correlation in the 5f bands of neptunium, so the real states at the Fermi level may be quite different.", "r²SCAN can give a metal moments that are too large, or that the real one lacks, and can choose the wrong order."], "caution": "Some of these results are doubtful; see the notes after them.", "values": {"magnetic_order": "ferromagnetic", "kind_of_order_is_decided_in_this_method": false, "net_moment_μB_per_formula_unit": 3.95, "magnetisation_T": 0.87, "site_moments_μB": {"Np": 3.67, "As": -0.12}, "spin_polarisation_at_fermi_level_percent": 16, "with_spin_orbit": {"sizes_of_spin_moments_μB": {"Np": 3.51}, "net_spin_moment_μB_per_formula_unit": 3.8}, "without_it_on_the_same_k_points": {"sizes_of_spin_moments_μB": {"Np": 3.67}, "net_spin_moment_μB_per_formula_unit": 3.95}, "list_of_orders_from_another_structure_or_filling": [{"order": "spins opposed in 2/3 of the Np–Np pairs at 4.16 Å and 1/3 at 5.88 Å", "energy_meV_per_magnetic_atom": -153}, {"order": "parallel spins", "energy_meV_per_magnetic_atom": 0}, {"order": "spins opposed in 2/3 of the Np–Np pairs at 4.16 Å and none at 5.88 Å", "energy_meV_per_magnetic_atom": 28}, {"order": "spins opposed in half of the Np–Np pairs at 4.16 Å and all at 5.88 Å", "energy_meV_per_magnetic_atom": 37}]}, "measured": ["The measured magnetic order is antiferromagnetic, in a type-I pattern, by neutron diffraction, on a polycrystal, at low temperature (Aldred et al., Physical Review B, 1974).", "A real order can be non-collinear, or repeat over a longer distance than any of the few arrangements that are calculated.", "Measured: ordered moment 2.5 μB (NaCl type, single crystal, for Np, field-induced ferromagnetic state at 50 kOe, neutron diffraction).", "Measured: ordered moment 2.5 μB (NaCl type, for Np)."], "structure": {"cell": {"a": 5.955}, "sites": [["Np", "4a", 0, 0, 0], ["As", "4b", 0.5, 0.5, 0.5]], "relaxed_in": "r²SCAN", "starting_structure": "a measured one from the Crystallography Open Database"}, "ground_state": {"method": "r²SCAN", "program": "dft", "energy_above_hull_meV_per_atom": 0}, "notes_on_the_results": {"notes": ["The magnetic order is undecided.", "By their coarse meshes of k-points, the list's energies can be several meV off.", "Its volume ends 7% larger than in the measured structure from which it began, which is beyond the usual error.", "This is the lowest state found from four collinear starts and from another calculation's result. The list's distances and energies, per Np, are from rougher runs with fewer k-points, on the structure to which parallel spins first relaxed.", "Parallel spins end 354 meV per Np lower from a later start than from an earlier one, which may come from another structure, other moments or another filling of the orbitals. Much of that gain may come from another filling of the f orbitals, and not from the atoms' moves.", "A distortion to a lower symmetry strains the crystal by up to 1.4%, which is averaged out in the structure that is given.", "The list is from before parallel spins reached their lowest state, so its energies needn't measure the coupling of the ground state's spins.", "Spin–orbit coupling takes the ground state's density of states at the Fermi level from 0.13 to 0.18 per eV per atom.", "The search for the ground state also went on from the structure and moments of another calculation of this crystal, which had ended lower than its usual starts, and whose times aren't counted here. That calculation began from its own structure, in space group R-3m, which may have been a measured one."]}}